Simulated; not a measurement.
{"material": "amorphous Si₉₁H₉ at 2.272 g/cm³", "family": "covalent amorphous films", "design": {"base": "Si", "second": "H", "second_percent": 9, "third": null, "third_percent": 0, "fourth": null, "fourth_percent": 0, "packing": 99}, "nominal_atomic_percent": {"H": 9.0, "Si": 91.0}, "method": "One cell of this glass, which learned potentials quenched from the melt and DFT then relaxed. One cell's values scatter about the glass's. Springs hindered gas molecules from forming while it was hot, and where there is Si they also hinder any O from bonding to C or H. The density is an input. So fast a quench leaves far more dangling bonds than a real film has, and the composition may really crystallise or unmix. VASP then calculated the cells in r²SCAN+rVV10 at one k-point, without spin. A cell counts as relaxed if no force is over 0.15 eV/Å. A learned potential proposes how the ions follow a strain or a field, and directions in which it slides are pinned. That can leave one cell's modulus a fifth too high. The moduli are Voigt's averages, an upper bound. Neighbours are counted within 0.4 Å of the sum of their covalent radii but not across four-membered rings, and their means are over the atoms other than hydrogen. The mean bond length averages each kind of bond's median, and leaves out bonds to hydrogen. The formation energy is from the elements' crystals and molecules, whose runs had their own cutoff and k-meshes, with no correction. The electrons' responses are plain r²SCAN's. The spectrum is of independent electrons on a finer mesh, with the empty bands raised by HSE06's shift. The index is at 633 nm, from ε∞ in a finite field, with that spectrum's dispersion. A defect's absorption can pull a cell's index below √ε∞.", "check_against_measurements": {"summary": "Against measurements on deposited films, at their measured densities, this method's mean error, and its root-mean-square error in a change, were: Young's modulus 15% high and 31% (9 cases, and 4 with no value); index 31% high and 76% (10 cases, and 7 with no value); dielectric constant κ 4% low and 23% (13 cases, and 1 with no value). Over amorphous materials of all sorts, they were 1% high and 2% for 50 bond lengths, and 1% high and 13% for 53 coordination numbers. The index did no better than predicting no change. No formation energy or thermal conductivity was compared.", "properties": {"Young's modulus": {"bar": "missed, with an error in a change of 31%, against a bar of 22% and 143% for predicting no change", "least_change_taken_as_resolved": "37%"}, "dielectric constant κ": {"bar": "missed, with an error in a change of 23%, against a bar of 15% and 40% for predicting no change", "least_change_taken_as_resolved": "27%"}, "mean bond length": {"bar": "missed, with an error in a change of 2.7% among films, against a bar of 2% and 22% for predicting no change", "least_change_taken_as_resolved": "4%"}, "mean coordination number": {"bar": "missed, with an error in a change of 13% (15% among films), against a bar of 10% and 69% for predicting no change", "least_change_taken_as_resolved": "17%"}}, "failed": {"refractive index": "an error in a change of 76%, against a bar of 3.5% and 18% for predicting no change"}}, "atoms_in_the_cell": {"H": 10, "Si": 100}, "density_g_per_cm3": 2.272, "youngs_modulus_gpa": 100.986, "mean_coordination": 3.98, "mean_bond_length_angstrom": 2.358, "formation_energy_ev_per_atom": 0.271, "pressure_gpa": 0.223, "bulk_modulus_gpa": 69.753, "shear_modulus_gpa": 40.115, "failures": [], "structure_from_the_learned_potential": {"cubic_cell_side_angstrom": 12.724, "positions_angstrom": {"H": [[12.09, 2.722, 1.505], [3.051, 9.965, 10.234], [8.999, 1.698, 2.679], [8.512, 12.565, 7.019], [7.002, 1.584, 10.255], [11.87, 7.747, 4.405], [0.686, 8.275, 6.051], [3.381, 7.009, 4.362], [7.818, 3.507, 9.508], [10.094, 7.578, 1.627]], "Si": [[1.378, 12.422, 12.321], [10.745, 12.551, 0.357], [3.346, 3.036, 8.447], [6.892, 12.273, 4.317], [3.771, 6.228, 0.087], [4.313, 9.744, 0.574], [3.495, 1.923, 4.874], [12.268, 0.963, 11.681], [9.859, 1.281, 9.354], [3.246, 11.409, 3.86], [5.536, 3.858, 2.732], [11.983, 4.752, 11.763], [9.03, 9.944, 8.073], [3.324, 8.103, 7.962], [12.711, 2.897, 0.153], [8.879, 12.034, 2.945], [9.881, 5.587, 5.102], [6.481, 10.081, 1.38], [9.944, 11.632, 9.621], [11.759, 10.905, 5.447], [9.891, 9.594, 5.863], [1.471, 9.935, 3.425], [6.685, 9.938, 8.075], [3.064, 8.466, 10.228], [2.27, 3.08, 0.586], [2.122, 6.107, 7.189], [8.364, 11.118, 11.385], [1.463, 11.639, 8.735], [0.731, 4.222, 5.824], [4.081, 5.207, 10.742], [1.919, 4.54, 2.429], [0.626, 0.829, 7.69], [11.2, 0.062, 2.649], [11.944, 0.475, 5.852], [4.275, 7.65, 3.335], [5.251, 5.99, 1.899], [0.391, 10.342, 11.949], [12.208, 10.813, 9.78], [0.067, 4.12, 9.718], [9.182, 2.684, 3.787], [5.992, 0.776, 9.454], [9.377, 5.926, 9.407], [9.463, 9.8, 3.509], [5.658, 7.784, 8.076], [2.248, 4.887, 9.233], [12.12, 8.529, 9.232], [1.751, 6.614, 1.238], [6.097, 10.571, 5.799], [12.719, 3.803, 3.573], [6.393, 1.774, 7.39], [7.456, 4.806, 8.445], [3.616, 4.077, 4.011], [1.03, 9.696, 5.689], [7.052, 3.389, 4.466], [11.324, 5.226, 8.334], [2.684, 8.657, 1.972], [8.7, 2.755, 10.802], [10.182, 2.0, 5.798], [10.38, 4.529, 3.031], [6.093, 6.188, 9.826], [11.905, 10.556, 3.025], [0.885, 8.223, 11.032], [3.925, 1.595, 10.146], [6.968, 7.367, 11.721], [8.66, 1.3, 7.348], [12.148, 1.84, 9.469], [11.033, 7.544, 5.63], [2.653, 0.855, 1.176], [11.166, 4.058, 6.369], [7.397, 6.53, 1.202], [10.587, 8.138, 0.339], [4.716, 8.073, 11.823], [5.34, 11.649, 2.666], [2.042, 2.37, 6.653], [8.014, 2.378, 0.286], [4.9, 0.33, 0.827], [4.219, 5.295, 5.975], [0.013, 1.392, 3.842], [4.048, 11.629, 6.024], [11.38, 10.285, 0.725], [12.586, 6.844, 12.57], [4.13, 3.173, 11.852], [4.6, 11.487, 11.731], [8.935, 4.663, 1.014], [8.444, 12.66, 0.58], [5.824, 1.455, 5.195], [7.66, 8.46, 2.654], [8.85, 8.773, 11.54], [6.355, 11.263, 10.104], [7.719, 5.129, 5.992], [9.798, 8.221, 9.479], [9.706, 4.777, 11.466], [6.068, 6.778, 5.986], [2.209, 0.69, 3.404], [2.785, 12.386, 10.532], [5.317, 3.851, 7.575], [2.629, 10.25, 7.237], [5.721, 2.527, 0.754], [6.122, 8.552, 4.452], [12.513, 7.051, 7.433]]}}, "structure_relaxed_by_dft": {"cubic_cell_side_angstrom": 12.724, "positions_angstrom": {"H": [[12.064, 2.716, 1.491], [3.112, 9.962, 10.298], [8.992, 1.719, 2.62], [8.395, 12.531, 7.049], [6.988, 1.621, 10.326], [11.894, 7.715, 4.368], [0.765, 8.27, 5.988], [3.335, 7.06, 4.383], [7.832, 3.501, 9.422], [10.046, 7.595, 1.611]], "Si": [[1.375, 12.418, 12.33], [10.717, 12.586, 0.322], [3.294, 3.036, 8.476], [6.898, 12.279, 4.358], [3.758, 6.2, 0.098], [4.401, 9.77, 0.583], [3.501, 1.959, 4.868], [12.276, 0.968, 11.675], [9.867, 1.27, 9.319], [3.236, 11.451, 3.843], [5.538, 3.89, 2.742], [11.953, 4.765, 11.751], [9.053, 9.949, 8.067], [3.352, 8.095, 8.001], [12.689, 2.915, 0.146], [8.89, 12.041, 2.963], [9.888, 5.576, 5.095], [6.558, 10.175, 1.376], [9.957, 11.632, 9.615], [11.804, 10.879, 5.454], [9.937, 9.562, 5.891], [1.507, 9.934, 3.403], [6.706, 9.951, 8.075], [3.088, 8.46, 10.263], [2.258, 3.106, 0.589], [2.121, 6.136, 7.185], [8.353, 11.14, 11.344], [1.454, 11.603, 8.753], [0.706, 4.177, 5.844], [4.046, 5.217, 10.734], [1.914, 4.557, 2.445], [0.616, 0.784, 7.681], [11.218, 0.017, 2.609], [11.934, 0.464, 5.811], [4.25, 7.666, 3.352], [5.24, 6.018, 1.917], [0.401, 10.335, 11.964], [12.189, 10.781, 9.809], [0.077, 4.106, 9.716], [9.184, 2.674, 3.761], [5.971, 0.816, 9.503], [9.387, 5.925, 9.403], [9.477, 9.804, 3.549], [5.696, 7.8, 8.084], [2.226, 4.924, 9.226], [12.131, 8.504, 9.228], [1.754, 6.626, 1.241], [6.117, 10.538, 5.799], [12.723, 3.776, 3.589], [6.37, 1.807, 7.441], [7.482, 4.777, 8.409], [3.621, 4.098, 4.023], [1.1, 9.695, 5.663], [7.059, 3.36, 4.461], [11.333, 5.203, 8.32], [2.71, 8.674, 1.928], [8.737, 2.706, 10.821], [10.137, 1.953, 5.783], [10.403, 4.524, 3.022], [6.068, 6.179, 9.814], [11.916, 10.5, 3.041], [0.895, 8.218, 11.031], [3.884, 1.6, 10.17], [6.98, 7.352, 11.725], [8.622, 1.268, 7.34], [12.164, 1.824, 9.463], [11.081, 7.508, 5.618], [2.654, 0.881, 1.159], [11.124, 4.009, 6.376], [7.389, 6.543, 1.215], [10.578, 8.179, 0.345], [4.73, 8.044, 11.867], [5.34, 11.698, 2.675], [2.034, 2.33, 6.654], [8.005, 2.351, 0.301], [4.908, 0.357, 0.81], [4.202, 5.35, 5.964], [0.018, 1.374, 3.799], [4.042, 11.551, 6.022], [11.373, 10.34, 0.716], [12.574, 6.856, 12.571], [4.113, 3.2, 11.85], [4.613, 11.496, 11.73], [8.917, 4.655, 1.025], [8.396, 12.617, 0.587], [5.81, 1.455, 5.231], [7.655, 8.487, 2.652], [8.836, 8.799, 11.529], [6.344, 11.284, 10.081], [7.73, 5.115, 5.968], [9.804, 8.223, 9.475], [9.662, 4.777, 11.461], [6.084, 6.786, 6.0], [2.225, 0.726, 3.393], [2.783, 12.373, 10.538], [5.241, 3.864, 7.554], [2.649, 10.218, 7.289], [5.706, 2.556, 0.76], [6.119, 8.537, 4.458], [12.555, 7.038, 7.419]]}}, "run_times": ["melt and quenches on learned NEPs in LAMMPS, and an anneal on PET-MAD-S 1.6, 6 runs (108 to 110 atoms): 2,755 to 5,823 s each on 4 vCPUs (AMD EPYC, Intel Xeon).", "r²SCAN+rVV10 relaxation in VASP, 6 runs (108 to 110 atoms): 193 to 668 s each on 16 vCPUs (AMD EPYC, Intel Xeon).", "r²SCAN response to a field in VASP, 3 runs (108 to 110 atoms): 723 to 855 s each on 16 vCPUs (AMD EPYC, Intel Xeon).", "r²SCAN+rVV10 force constants in VASP, 3 runs (108 to 110 atoms): 276 to 1,002 s each on 16 vCPUs (AMD EPYC, Intel Xeon).", "r²SCAN+rVV10 elastic constants in VASP, 6 runs (108 to 110 atoms): 595 to 708 s each on 16 vCPUs (AMD EPYC).", "HSE06 levels in VASP, 4 runs (108 to 110 atoms): 63 to 109 s each on 16 vCPUs (AMD EPYC).", "r²SCAN optical spectrum in VASP, 4 runs (108 to 110 atoms): 214 to 519 s each on 16 vCPUs (AMD EPYC, Intel Xeon).", "r²SCAN response to a field in VASP, with no result: 49 s on 16 vCPUs (AMD EPYC)."]}